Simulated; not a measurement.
{"formula": "La4MgZn", "space_group": "P4/mmm", "property": "electric field gradients and quadrupole couplings", "method": {"name": "r²SCAN", "program": "dft", "known_error": "In our tests on 74 crystals, none a known magnet or with a U, 83 quadrupole couplings lay typically 10% from the measured ones, but small ones can be far off, and in four salts with nearly degenerate d orbitals Fe's Mössbauer splittings were mostly 1.6 to 3 times too large."}, "notes": ["The gradients are for atoms at rest. Vzz is the tensor's principal value of largest size. A coupling is the size of eQVzz/h, for the isotope's tabulated quadrupole moment Q (Stone, IAEA, INDC(NDS)-0833, 2021). A site's number counts its element's sites in the structure's order.", "The gradients are those of the magnetic state, whose order, uneven filling of the orbitals or slight distortion can give a site a gradient or an asymmetry that the structure's symmetry forbids. Where it makes a site's atoms differ, the largest is given. An NQR line leaves out the hyperfine field of that order, which would split it.", "The remaining notes are on the crystal's structure and ground state.", "r²SCAN can give a metal moments that are too large, or that the real one lacks, and can choose the wrong order."], "caution": "Some of these results are doubtful; see the notes after them.", "structure": {"cell": {"a": 3.882, "c": 12.756}, "sites": [["La", "2g", 0, 0, 0.364], ["La", "2h", 0.5, 0.5, 0.1612], ["Mg", "1a", 0, 0, 0], ["Zn", "1d", 0.5, 0.5, 0.5]], "relaxed_in": "r²SCAN", "starting_structure": "a calculated one from the Alexandria database"}, "values": {"sites": {"La1": {"Vzz_1e21_V_per_m2": 7.14, "asymmetry": 0.0, "Vzz_axis": "along c (towards a neighbouring La)", "isotope": "139La", "quadrupole_coupling_size_MHz": 35.5, "highest_NQR_line_MHz": 7.62}, "La2": {"Vzz_1e21_V_per_m2": 0.94, "asymmetry": 0.0, "Vzz_axis": "along c", "isotope": "139La", "quadrupole_coupling_size_MHz": 4.69, "highest_NQR_line_MHz": 1.01}, "Mg": {"Vzz_1e21_V_per_m2": -0.06, "asymmetry": 0.0, "isotope": "25Mg", "quadrupole_coupling_size_MHz": 0.27, "highest_NQR_line_MHz": 0.081}, "Zn": {"Vzz_1e21_V_per_m2": -1.69, "asymmetry": 0.0, "isotope": "67Zn", "quadrupole_coupling_size_MHz": 4.99, "highest_NQR_line_MHz": 1.5}}}, "ground_state": {"method": "r²SCAN", "program": "dft", "energy_above_hull_meV_per_atom": 6, "magnetic_order": "ferromagnetic", "kind_of_order_is_decided_in_this_method": false}, "notes_on_the_results": {"notes": ["At La2, a coarser mesh of k-points changes the gradient by 6%.", "At Mg and Zn, a coarser mesh of k-points may change the gradient by up to a quarter, or by 0.04 × 10²¹ V/m² where it is small."]}, "run_times": {"this_property": ["r²SCAN single point with electric field gradients, 2 runs (6 atoms, spin-polarised): 33 s (972 k-points) and 50 s (2,048 k-points) on 16 vCPUs (AMD EPYC)."]}}